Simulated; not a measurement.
{"formula": "Cs2TcBr5F", "space_group": "I4mm", "property": "electric field gradients and quadrupole couplings", "method": {"name": "r²SCAN+rVV10", "program": "dft", "known_error": "In our tests on 74 crystals, none a known magnet or with a U, 83 quadrupole couplings lay typically 10% from the measured ones, but small ones can be far off, and in four salts with nearly degenerate d orbitals Fe's Mössbauer splittings were mostly 1.6 to 3 times too large."}, "notes": ["The gradients are for atoms at rest. Vzz is the tensor's principal value of largest size. A coupling is the size of eQVzz/h, for the isotope's tabulated quadrupole moment Q (Stone, IAEA, INDC(NDS)-0833, 2021). A site's number counts its element's sites in the structure's order.", "The gradients are those of the magnetic state, whose order, uneven filling of the orbitals or slight distortion can give a site a gradient or an asymmetry that the structure's symmetry forbids. Where it makes a site's atoms differ, the largest is given. An NQR line leaves out the hyperfine field of that order, which would split it.", "The remaining notes are on the crystal's structure and ground state.", "Without a U, the gap in r²SCAN+rVV10 of a compound with moments on an open d shell can be several times too narrow.", "r²SCAN+rVV10 can choose the wrong magnetic order, or give one to a crystal that really has none."], "structure": {"cell": {"a": 7.429, "c": 10.566}, "sites": [["Cs", "4b", 0, 0.5, 0], ["Tc", "2a", 0, 0, 0.2491], ["Br", "2a", 0, 0, 0.0109], ["Br", "8c", 0.2403, 0.2403, 0.2513], ["F", "2a", 0, 0, 0.4322]], "relaxed_in": "r²SCAN+rVV10", "starting_structure": "a calculated one from the Alexandria database"}, "values": {"sites": {"Cs": {"Vzz_1e21_V_per_m2": 3.15, "asymmetry": 0.02, "isotope": "133Cs", "quadrupole_coupling_size_MHz": 0.261, "highest_NQR_line_MHz": 0.056}, "Tc": {"Vzz_1e21_V_per_m2": -5.69, "asymmetry": 0.0, "isotope": "99Tc", "quadrupole_coupling_size_MHz": 17.8, "highest_NQR_line_MHz": 2.96}, "Br1": {"Vzz_1e21_V_per_m2": 28.4, "asymmetry": 0.0, "Vzz_axis": "along c (towards a neighbouring Tc)", "isotope": "79Br", "quadrupole_coupling_size_MHz": 212, "highest_NQR_line_MHz": 106}, "Br2": {"Vzz_1e21_V_per_m2": 31.3, "asymmetry": 0.01, "Vzz_axis": "at right angles to c (towards a neighbouring Tc)", "isotope": "79Br", "quadrupole_coupling_size_MHz": 233, "highest_NQR_line_MHz": 117}, "F": {"Vzz_1e21_V_per_m2": 11.3, "asymmetry": 0.0}}}, "ground_state": {"method": "r²SCAN+rVV10", "program": "dft", "energy_above_hull_meV_per_atom": 35, "magnetic_order": "antiferromagnetic"}, "notes_on_the_results": {"notes": ["By Löwdin's projections, Br1's p orbital along the axis of Vzz holds 1.63 electrons, and the two across it 1.84 each on average; Br2's p orbital along the axis of Vzz holds 1.61 electrons, and the two across it 1.85 each on average. These counts move charge from anions to cations, so they compare only between sites with like neighbours, and to about 0.03 electron. In our tests such counts followed large changes of a gradient, but not always those of about 10%."]}, "run_times": {"this_property": ["r²SCAN+rVV10 single point with electric field gradients (18 atoms, 64 k-points, spin-polarised): 33 s on 16 vCPUs (AMD EPYC).", "r²SCAN+rVV10 single point (18 atoms, 64 k-points, spin-polarised): 50 s on 16 vCPUs (AMD EPYC).", "Together these used 22 vCPU-minutes."]}}